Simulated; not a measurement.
{"formula": "SrAl2", "space_group": "Imma", "property": "relaxed structure and formation energy", "method": {"name": "r²SCAN", "program": "our DFT code", "known_error": "On alloys and other crystals with few anions or none in our tests, it missed measured formation enthalpies by 0.05 eV per atom and volumes by 1.5% on average."}, "notes": ["A learned potential took the relaxation's first steps, and DFT finished it. No distortion of lower symmetry was looked for, except any that an order of spins or orbitals brings, so the crystal may be unstable against one.", "The hull is built from a list of measured and predicted phases of these elements, in the same method. Most of those were relaxed by a learned potential and then loosely by DFT, which in a few left the potential's cell as it was.", "The states at the Fermi level are averaged over about 0.1 eV.", "The formation energy is relative to fcc Sr (ferromagnetic in r²SCAN, unlike the real metal; the moments lower it by about 8 meV per atom) and fcc Al."], "structure": {"cell": {"a": 4.798, "b": 7.929, "c": 7.915}, "sites": [["Sr", "4e", 0, 0.25, 0.0507], ["Al", "8h", 0, 0.0694, 0.6603]], "relaxed_in": "r²SCAN", "before_relaxation": {"source": "a calculated one from the Materials Project", "space_group": "Imma", "cell": {"a": 4.808, "b": 7.922, "c": 7.905}, "sites": [["Sr", "4e", 0, 0.25, 0.0503], ["Al", "8h", 0, 0.0685, 0.6606]]}}, "values": {"formation_energy_eV_per_atom": -0.3, "energy_above_hull_meV_per_atom": 0, "cohesive_energy_eV_per_atom": 3.29, "band_gap_eV": 0.0, "states_at_fermi_level_per_eV_per_atom": 0.17, "unenhanced_sommerfeld_coefficient_mJ_per_K2_per_mol_of_atoms": 0.41, "density_g_per_cm3": 3.12, "volume_Å3_per_atom": 25.09, "magnetic_order": "none", "dimensions_of_bonding": 3, "is_polar": false, "nearest_neighbours_Å": {"Al–Al": 2.77, "Sr–Al": 3.25}, "neighbours": {"Sr": "12 Al (4 at 3.25, 4 at 3.41 and 4 at 3.59 Å) and 4 Sr (2 at 3.96 and 2 at 4.04 Å)", "Al": "4 Al (1 at 2.77, 2 at 2.79 and 1 at 2.86 Å) and 6 Sr (2 at 3.25, 2 at 3.41 and 2 at 3.59 Å)"}, "lowest_mixture_of_other_formulas": [{"formula": "Sr5Al9", "space_group": "R-3m", "share_of_atoms": 0.849, "formation_energy_eV_per_atom": -0.297, "structure_is_from": "the Materials Project"}, {"formula": "SrAl4", "space_group": "I4/mmm", "share_of_atoms": 0.151, "formation_energy_eV_per_atom": -0.26, "structure_is_from": "the Materials Project"}], "energy_above_that_mixture_meV_per_atom": -9}, "measured": ["Measured: density 3.12 g/cm³ (orthorhombic)."], "notes_on_the_results": {"notes": ["Only estimates put some other structures of this formula higher, so one may still be lower. They rest partly on a stored DFT result in VASP's r²SCAN, shifted by a fit to the scale of our DFT code's r²SCAN, and partly on a structure that a learned potential relaxed, and DFT didn't. The nearest are in space groups P4/nmm and Fd-3m, and are estimated to lie about 20 and 20 meV per atom higher.", "The relaxed crystal is itself among the listed phases, one from the Materials Project, and the Materials Project or the COD lists a sample in its space group.", "No moments survive from a start with parallel spins.", "Its electrons could fill whole bands, but these overlap the next by at least 0.91 eV."]}, "run_times": {"relaxation_and_ground_state": ["Our DFT code, r²SCAN single point, 4 runs (6 atoms): from 5 s (256 k-points, light settings) to 22 s (256 k-points, spin-polarised, light settings) on 4 vCPUs, summing to 40 s.", "Our DFT code, r²SCAN relaxation (6 atoms, 256 k-points, 5 steps): 15 s on 4 vCPUs (AMD EPYC).", "Our DFT code, r²SCAN single point with band energies (6 atoms, 320 k-points, bands at 224 k-points): 5 s on 16 vCPUs (AMD EPYC).", "Together these used 5.0 vCPU-minutes."]}}